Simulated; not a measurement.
{"formula": "CsAuPo", "space_group": "Pmma", "property": "Bader charges", "method": {"name": "r²SCAN+rVV10, with Bader's analysis of the density", "program": "our DFT code", "known_error": "In our tests on over 100 crystals, our DFT code's and VASP's mean charges of an element differed by 0.01 e in the median, and by about 0.3 e at most, in perchlorates, where our DFT code's match a calculation with all the electrons."}, "notes": ["A Bader charge is not an oxidation state: in a salt it's usually smaller, and in an alloy it also counts how the atoms share the space.", "Our own script averages the atoms' charges, and gives any maximum of the density on a bond between two like atoms of a non-metal or metalloid to those atoms.", "The values leave out spin–orbit coupling.", "The remaining notes are on the crystal's structure and ground state.", "Nearly all the compounds of Po from which the hull is built are copies of like elements' compounds, so a missing competing phase is likelier than usual.", "Without spin–orbit coupling, the gap in r²SCAN+rVV10 of a compound of Pb, Bi or Po can be far wider than the real one, as it is in PbTe and Bi₂Te₃.", "With spin–orbit coupling a gap in r²SCAN+rVV10 is usually too narrow, so it needn't be nearer the real one than the gap without."], "values": {"mean_charges_e": {"Cs": 0.77, "Au": -0.39, "Po": -0.38}, "mean_basin_volumes_Å3": {"Cs": 39.9, "Au": 31.6, "Po": 49.4}}, "structure": {"cell": {"a": 5.959, "b": 5.506, "c": 7.372}, "sites": [["Cs", "2e", 0.25, 0, 0.2725], ["Au", "2b", 0, 0.5, 0], ["Po", "2f", 0.25, 0.5, 0.692]], "relaxed_in": "r²SCAN+rVV10", "starting_structure": "a guess, made by putting other elements into another crystal's structure, with its cell estimated from like compounds, by learned potentials and a fit to DFT's volumes"}, "ground_state": {"method": "r²SCAN+rVV10", "program": "our DFT code", "energy_above_hull_meV_per_atom": 0, "magnetic_order": "none"}, "run_times": {"this_property": ["Our DFT code, r²SCAN+rVV10 single point with Bader charges (6 atoms, 160 k-points): 31 s on 4 vCPUs (Intel Xeon)."]}}